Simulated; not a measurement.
{"formula": "Fr2Mg3F8", "space_group": "C2/m", "property": "relaxed structure and formation energy", "method": {"name": "r²SCAN", "program": "dft", "known_error": "On oxides and halides in our tests, it missed measured formation enthalpies by 0.07 eV per atom and volumes by 1% on average."}, "notes": ["The values with spin–orbit coupling rest on a further run, with no atom moved. All the others leave it out.", "The hull is built from a list of measured and predicted phases of these elements, in the same method. Most of those were relaxed by a learned potential and then loosely by DFT, which in a few left the potential's cell as it was.", "A label such as Mg1 counts that element's sites, in the structure's order.", "The formation energy is relative to bcc Fr (a calculated form, as the solid has never been made), hcp Mg and F₂ molecules.", "Our list of phases has no other structure of this formula, so none was compared.", "Nearly all the compounds of Fr from which the hull is built are copies of like elements' compounds, so a missing competing phase is likelier than usual.", "Francium has no stable isotope, so this crystal is radioactive.", "The gap of a halide in r²SCAN is typically 25 to 35% too narrow, by our tests.", "With spin–orbit coupling a gap in r²SCAN is usually too narrow, so it needn't be nearer the real one than the gap without."], "values": {"formation_energy_eV_per_atom": -3.5, "energy_above_hull_meV_per_atom": 48, "band_gap_eV": 6.16, "gap_is_direct": false, "least_direct_gap_eV": 6.23, "density_g_per_cm3": 4.88, "volume_Å3_per_atom": 17.55, "magnetic_order": "none", "formation_energy_with_spin_orbit_eV_per_atom": -3.501, "band_gap_with_spin_orbit_eV": 6.02, "least_direct_gap_with_spin_orbit_eV": 6.02, "dimensions_of_bonding": 3, "is_polar": false, "nearest_neighbours_Å": {"Mg–F": 1.97, "Fr–F": 2.87}, "neighbours": {"Fr": "6 F at 2.87 to 3.31 Å [1 more F at 3.66 Å]", "Mg1": "6 F (4 at 1.97 and 2 at 2.05 Å) [MgF₆ octahedron, angles 79 to 101°]", "Mg2": "6 F (2 at 1.97, 2 at 1.99 and 2 at 2.12 Å) [MgF₆ octahedron, angles 78 to 102°]", "F1": "3 Mg (1 at 2.05 and 2 at 2.12 Å) and 1 Fr at 3.02 Å", "F2": "2 Mg at 1.99 Å (100° apart) and 1 Fr at 2.87 Å", "F3": "2 Mg at 1.97 Å (105° apart) and 2 Fr at 2.88 and 3.31 Å"}, "shortest_distances_of_other_pairs_Å": {"Mg–Mg": 3.05, "Fr–Fr": 3.94}, "lowest_mixture_of_other_formulas": [{"formula": "Fr4Mg3F10", "space_group": "Cmce", "share_of_atoms": 0.654, "formation_energy_eV_per_atom": -3.396, "structure_is_by_analogy": true}, {"formula": "MgF2", "space_group": "P4_2/mnm", "share_of_atoms": 0.346, "formation_energy_eV_per_atom": -3.835, "structure_is_from": "the Materials Project"}], "energy_above_that_mixture_meV_per_atom": 48}, "structure": {"cell": {"a": 14.317, "b": 6.283, "c": 5.353, "beta": 108.61}, "sites": [["Fr", "4i", 0.2764, 0, 0.8102], ["Mg", "2a", 0, 0, 0], ["Mg", "4h", 0, 0.2574, 0.5], ["F", "4i", 0.0759, 0, 0.396], ["F", "4i", 0.4128, 0, 0.517], ["F", "8j", 0.0746, 0.2155, 0.8752]], "relaxed_in": "r²SCAN", "before_relaxation": {"source": "a guess, made by putting other elements into another crystal's structure, with its cell estimated from like compounds, by learned potentials and a fit to DFT's volumes", "space_group": "C2/m", "cell": {"a": 14.008, "b": 6.341, "c": 5.407, "beta": 108.48}, "sites": [["Fr", "4i", 0.2748, 0, 0.8171], ["Mg", "2a", 0, 0, 0], ["Mg", "4h", 0, 0.258, 0.5], ["F", "4i", 0.079, 0, 0.3968], ["F", "4i", 0.4093, 0, 0.5173], ["F", "8j", 0.0772, 0.2152, 0.8746]]}}, "notes_on_the_results": {"notes": ["DFT reaches this structure both by itself and after a learned potential has taken the relaxation's first steps. No distortion of lower symmetry was looked for, except any that an order of spins or orbitals brings, so the crystal may be unstable against one.", "Through its 6 F, each Mg shares edges with 4 Mg. That count leaves out Fr.", "The relaxed crystal is itself among the listed phases, one built by analogy with a form of Cs₂Mg₃F₈.", "No moments survive from a start with parallel spins.", "The band gap is indirect, from a point near k = (0, 0.37, 0) to Γ. The least direct gap lies at Γ. Here k is in the reciprocal axes of the conventional cell."]}, "run_times": {"relaxation_and_ground_state": ["The learned potential PET-MAD, first guess at the structure, which DFT may not use (13 atoms): 10 s on 4 vCPUs (Intel Xeon).", "r²SCAN single point, 4 runs (13 atoms): from 17 s (30 k-points) to 55 s (48 k-points, spin-polarised) on 4 vCPUs (Intel Xeon), summing to 2.6 min.", "r²SCAN relaxation (13 atoms, 48 k-points, 9 steps): 29 s on 16 vCPUs (Intel Xeon).", "r²SCAN relaxation (13 atoms, 30 k-points, 7 steps): 74 s on 4 vCPUs (Intel Xeon).", "r²SCAN single point with band energies (13 atoms, 48 k-points, bands at 105 k-points): 6 s on 16 vCPUs (AMD EPYC).", "r²SCAN single point with band energies (13 atoms, 48 k-points, bands at 14 k-points): 17 s on 4 vCPUs (Intel Xeon).", "r²SCAN+SOC single point with band energies, 2 runs (13 atoms, 30 k-points): 16 s (bands at 12 k-points) and 1.9 min (with a search for the band edges over many further k-points) on 16 vCPUs (AMD EPYC).", "Together these used 62 vCPU-minutes."]}}